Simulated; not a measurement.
{"formula": "Ba3MnRu2O9", "space_group": "P-3m1", "property": "magnetocrystalline anisotropy and orbital moments", "method": {"name": "r²SCAN with spin–orbit coupling, in the projected form, by second variation", "program": "dft", "known_error": "On insulators with first-row d³ or high-spin d⁵ ions in our tests, it missed the measured anisotropy by up to 0.35 meV per magnetic atom. On eight of those in the DFT code, second variation missed by up to 0.13 meV, which was half of that crystal's measured value, and gave the wrong sign for one with a tiny anisotropy. r²SCAN has no unique form for spins that can tilt. On 60 random magnets with small cells, in the DFT code but with older PAW data and coarser k-meshes, the spin–orbit part in its multicollinear form, which we trust less, differed from the projected form's by a median of 21%, and had the other sign for 6. In the projected form, second variation came within 10% of self-consistent runs for 56 of the 58 of those that had both."}, "notes": ["In the calculated order, spins are opposed in all of the Mn–Ru pairs at 4.04 Å and in all of the Ru–Ru pairs at 4.06 Å. The real crystal's pattern can be another.", "With 4d and 5d ions we have set three insulators against measurements, whose sizes are uncertain by a factor of two or three. For SrRu₂O₆ and NaOsO₃ r²SCAN gave the measured easy axis, but a smaller size, by up to about five times, or fifteen with canting left out. For (NH₄)₂ReF₆, with rubidium standing in for its ammonium, it gave about twice the size that a powder's susceptibility suggests, and the other sign.", "The anisotropy is for 0 K, and includes the dipolar energy. We haven't tested the orbital moments against measurements.", "An element's sites are numbered as they come in the structure.", "The remaining notes are on the crystal's structure and ground state.", "r²SCAN+U can choose the wrong magnetic order, or give one to a crystal that really has none."], "caution": "Some of these results are doubtful; see the notes after them.", "values": {"anisotropy_constant_MJ_per_m3": 0.52, "anisotropy_energy_meV_per_magnetic_atom": 0.22, "easy_axis": "c", "direction_is_clear_of_the_known_error": false, "orbital_moments_μB": {"spins along c": {"Mn": 0.013, "Ru": -0.009, "O2": 0.006}, "spins along a": {"Mn": 0.013, "Ru": -0.008, "O2": 0.006}}}, "structure": {"cell": {"a": 5.725, "c": 7.025}, "sites": [["Ba", "1a", 0, 0, 0], ["Ba", "2d", "1/3", "2/3", 0.3335], ["Mn", "1b", 0, 0, 0.5], ["Ru", "2d", "1/3", "2/3", 0.8316], ["O", "3e", 0.5, 0, 0], ["O", "6i", 0.1744, 0.8256, 0.6782]], "relaxed_in": "r²SCAN+U (U = 1.7 eV on Mn)", "starting_structure": "a calculated one from the Alexandria database"}, "ground_state": {"method": "r²SCAN+U", "program": "dft", "energy_above_hull_meV_per_atom": 0, "magnetic_order": "antiferromagnetic"}, "notes_on_the_results": {"notes": ["Spin–orbit coupling is added to the collinear state by second variation. In r²SCAN the spin moments within atomic spheres are Mn ±4.01, Ru ±1.34, O2 ±0.15 μB. This calculation leaves out the U, so its moments and gap differ from the ground state's. The magnetic atoms are taken to be those of Mn and Ru. Without spin–orbit coupling, and on a rough k-mesh, the gap is about 0.8 eV.", "The easy axis comes out as c. Spins at right angles to it, along a, cost 0.216 meV per magnetic atom more, so K = 0.52 MJ/m³. In our tests on insulators semilocal functionals have missed by as much as this K, so which direction is easiest is in some doubt.", "In meV per magnetic atom, the energy along a less that along c is made of +0.218 from spin–orbit coupling in second variation and −0.002 from the dipolar fields between the atoms (without a sample's shape). Half the change in each element's spin–orbit energy is Ba −0.018, Mn +0.001, Ru +0.231, O +0.005. That splits what two elements cause together equally between them, and would add up to the first part if second order were exact.", "Orbital moments are means over a site's atoms, projected on orthogonalised (Löwdin) atomic orbitals, in second variation, and positive where parallel to the atom's spin.", "The dipolar part is summed over the spin density of the run without spin–orbit coupling. It leaves out each atom's field on itself, taking an atom to be all the points that lie nearest to it.", "In its projected form, r²SCAN sees the spin density only along the direction that is being tested, so a tilt of the spins away from that direction has no exchange field.", "The finest k-mesh has 400 points, with a smearing of 0.05 eV. The directions are compared by their free energies at that smearing. The PAW data and the cutoff, of 594 eV, are the defaults of the DFT code.", "The remaining notes are on the crystal's structure and ground state.", "The crystal has moments on Ru, which has no U, and in our tests on such compounds the gap in r²SCAN+U was typically a third of HSE06's.", "The ground state leaves out spin–orbit coupling, which is strong on Ru, and can change or remove the moments, and with them the order and any gap."]}, "run_times": {"this_property": ["r²SCAN single point, 2 runs (30 atoms, spin-polarised): 21 s (36 k-points) and 22 s (50 k-points) on 8 vCPUs (Intel Xeon).", "NumPy and SciPy, dipolar sum over the spin density: 22 s on 8 vCPUs (Intel Xeon).", "r²SCAN single point with force-theorem magnetic anisotropy, continued from the converged state, 2 runs (30 atoms, 50 k-points, spin-polarised): 1.8 min and 5.9 min (400-point k-mesh for the non-self-consistent bands) on 8 vCPUs (Intel Xeon).", "Together these used 70 vCPU-minutes."]}}